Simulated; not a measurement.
{"formula": "Sr2NiReO6", "space_group": "I4/m", "property": "surface energy and work function", "of": {"face": "(0 0 1)", "terminations": ["Sr2O2, with NiReO4 at 2.00 Å beneath it as cut", "NiReO4, with Sr2O2 at 2.00 Å beneath it as cut"]}, "method": {"name": "r²SCAN on a slab", "program": "dft", "known_error": "In our r²SCAN tests on four faces of Fe and Ni, work functions were 0.25 to 1.0 eV too low, and Fe's mean surface energy matched measurement; other magnets' are untested."}, "notes": ["The slab was started in the crystal's magnetic order, and no other was tried at the face.", "The surface stress is rough: in our test on one face of a metal, it went from 0.8 to 1.9 N/m with the mesh and the thickness.", "The moments are sizes, for each element's outermost atoms, however deep those lie. Each is within a sphere whose radius is about 0.4 of its atom's shortest bond, so a change in that bond at the face changes the value by that alone.", "The cut breaks 26.4 Sr–O (2.60 to 3.00 Å), 3.3 Ni–O (2.06 Å) and 3.3 Re–O (1.94 Å) bonds per nm², for the two new faces together.", "The slab's two sides differ, so its energy and stress are their means, and any pair of numbers is in the order of the terminations.", "In r²SCAN+U (U = 2.4 eV on Ni) the crystal is a metal. Here it's relaxed and cut without the U, since our slabs can't be started from the orbitals that it fills with one. The slab's d or f electrons may still have settled in other orbitals than the crystal's, which isn't checked directly.", "The slab's atoms weren't shaken in DFT, so any distortion that orders the orbitals at the face may have been missed. In our tests with a U on six faces whose ions have a choice of orbitals, shaking lowered two surface energies, by 12 and 23%.", "The slab is bare and stoichiometric. A learned potential (PET-OMat) chose its cut and starting positions, from which r²SCAN relaxed it, with its middle held. A reconstruction may have been missed, and no other thickness was tried.", "The values leave out spin–orbit coupling.", "The remaining notes are on the crystal's structure and ground state.", "Without a U, r²SCAN can turn an insulating oxide or halide with moments into a metal.", "The magnetic orders were compared without spin–orbit coupling, which is strong on Re, and can change which is lowest.", "r²SCAN can give a metal moments that are too large, or that the real one lacks, and can choose the wrong order."], "caution": "The crystal's structure or ground state is in some doubt; see the notes after the results.", "structure": {"cell": {"a": 5.502, "c": 8.001}, "sites": [["Sr", "4d", 0, 0.5, 0.25], ["Ni", "2a", 0, 0, 0], ["Re", "2b", 0, 0, 0.5], ["O", "4e", 0, 0, 0.2571], ["O", "8h", 0.2228, 0.2935, 0]], "relaxed_in": "r²SCAN", "starting_structure": "a measured one from the Crystallography Open Database", "slab": {"atoms": 60, "thickness_A": 12.0, "surface_cell": {"a": 7.82, "b": 7.74, "gamma": 89.7}}}, "values": {"mean_surface_energy_J_per_m2": 1.25, "work_function_eV": [2.15, 4.1], "mean_tensile_surface_stress_averaged_over_directions_N_per_m": 2.1, "outer_atoms_move_out_from_slab_middle_A": [{"O": 0.06, "Sr": -0.11}, {"O": {"least": -0.16, "greatest": 0.15}, "Ni": -0.04, "Re": -0.13}], "moment_within_spheres_of_topmost_atoms_μB": [{"Ni": 1.63, "Re": 0.46}, {"Ni": 1.64, "Re": 0.38}], "their_moment_within_spheres_in_the_crystal_μB": [{"Ni": 1.68, "Re": 0.45}, {"Ni": 1.68, "Re": 0.45}]}, "ground_state": {"method": "r²SCAN", "program": "dft", "energy_above_hull_meV_per_atom": 8, "magnetic_order": "ferromagnetic", "kind_of_order_is_decided_in_this_method": false}, "notes_on_the_results": {"notes": ["Another cut of this face gives 1.17 J/m².", "The remaining notes are on the crystal's structure and ground state.", "The magnetic order is undecided, since the lowest states are too close to rank with confidence.", "A distortion to a lower symmetry strains the crystal by up to 0.6% and shifts atoms by up to 0.01 Å, which is averaged out in the structure that is given."]}, "run_times": {"this_property": ["The learned potential PET-OMat, first guess at the structure, which DFT may not use (20 atoms): 8 s on 4 vCPUs (AMD EPYC).", "The learned potential PET-OMat, screening and relaxations of candidate slabs, 4 runs: from 1.9 min (at most 96 atoms, 1 face) to 9.4 min (at most 157 atoms, 6 faces) on 16 vCPUs (AMD EPYC), summing to 19 min.", "r²SCAN relaxation in a fixed cell, 4 runs (spin-polarised, cell with vacuum): from 22 min (40 atoms, 49 k-points, 8 steps) to 75 min (60 atoms, 28 k-points, 13 steps) on 16 vCPUs, summing to 3.4 h.", "r²SCAN relaxation in a fixed cell, 2 runs (spin-polarised, cell with vacuum): 25 min (60 atoms, 25 k-points, 9 steps) and 89 min (40 atoms, 49 k-points, 12 steps) on 32 vCPUs (AMD EPYC).", "r²SCAN single point, 9 runs (spin-polarised): from 5.3 min (20 atoms, 900 k-points) to 44 min (60 atoms, 60 k-points, cell with vacuum) on 16 vCPUs, summing to 2.4 h.", "r²SCAN single point with band energies (60 atoms, 60 k-points, bands at 22 k-points, spin-polarised, cell with vacuum): 28 min on 16 vCPUs (Intel Xeon).", "r²SCAN relaxation in a fixed cell, with its SCF unconverged (40 atoms, 49 k-points, spin-polarised, cell with vacuum, 5 steps): 37 min on 16 vCPUs (AMD EPYC).", "Together these used 176 vCPU-hours.", "These runs were for 6 cuts of its faces together."]}}